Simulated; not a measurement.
{"formula": "TiSn2O4", "space_group": "P4_2/mbc", "property": "self-trapping of a carrier as a small polaron", "of": {"carrier": "hole"}, "method": {"name": "r²SCAN supercell at one k-point, searched from several distortions in PBEsol, with the carrier's self-interaction avoided by taking its energy from an orbital of the distorted, neutral cell and its forces from a run with a twentieth of it, and corrected for the cell's size", "program": "VASP 6.6.1, with our DFT code for the permittivities, and pydefect 0.10.1 for the correction", "known_error": "In 34 cases in oxides and halides, of which only three were free holes, it agreed with measurement on whether a carrier traps itself."}, "notes": ["The values leave out spin–orbit coupling.", "The remaining notes are on the crystal's structure and ground state.", "The gap in r²SCAN is typically 20 to 30% too narrow, by our tests."], "caution": "Some of these results are doubtful; see the notes after them.", "values": {"trapping_energy_eV": null}, "structure": {"cell": {"a": 8.535, "c": 5.922}, "sites": [["Ti", "4d", 0, 0.5, 0.25], ["Sn", "8h", 0.148, 0.1633, 0], ["O", "8g", 0.3366, 0.8366, 0.25], ["O", "8h", 0.0979, 0.6191, 0]], "relaxed_in": "r²SCAN", "starting_structure": "a calculated one from the Materials Project"}, "ground_state": {"method": "r²SCAN", "program": "our DFT code", "energy_above_hull_meV_per_atom": 23, "magnetic_order": "none"}, "notes_on_the_results": {"notes": ["The supercell has 56 atoms, and its images lie 10.4 Å apart. In that cell, at one mean-value k-point, away from Γ, VASP relaxed six starting distortions with PBEsol, and then with r²SCAN the lowest that stayed localised. In r²SCAN, at that k-point, the undistorted cell's highest filled orbital is 54% on Sn and 42% on O, counting only what lies within spheres about the atoms. The hole's level is the energy of the highest filled orbital of the distorted, neutral cell.", "The numbers below aren't settled, and the hole may not be trapped at all, since it is spread over many atoms, and bound only by the correction for the cell's size.", "The hole traps itself, and gains 0.21 eV over a free one at the valence-band top. Its level lies 0.74 eV above that edge, and the distortion costs 0.53 eV of that. In this small cell the hole is on the verge of spreading out, so these numbers are for the lowest-energy structure in which it stayed localised. The true polaron may be a little wider, with a slightly different energy, and its level's depth is less certain than usual.", "21% of its orbital is on one Sn, with 21% on another Sn nearby. The first Sn's 3 bonds to O, of 2.10 to 2.20 Å, shorten by between 0.04 and 0.08 Å.", "These energies already include pydefect's correction for the cell's small size, mostly for the ions' polarisation beyond it. It lowers the hole's energy by 0.29 eV and deepens its level by 0.55 eV, but those parts depend on the supercell, and only the totals belong to the crystal. The correction uses a high-frequency permittivity of 6.4 to 6.7 by axis, and a static permittivity of 22 to over 200 by axis.", "Starting from a distortion around O didn't leave the hole there in PBEsol.", "Hopping barrier: not settled, since at a hop's midpoint the carrier spreads too far for this cell to show whether it is still bound."]}, "run_times": {"this_property": ["Our DFT code, r²SCAN single point (28 atoms, 24 k-points): 16 s on 4 vCPUs (Intel Xeon 6975P-C).", "Our DFT code, r²SCAN DFPT Γ-point phonons, permittivity and Born charges with their ground state (28 atoms, 54 k-points, further k-points of its own for the field's response): 3.7 min on 16 vCPUs (AMD EPYC).", "Our DFT code, r²SCAN DFPT Γ-point phonons with their ground state (28 atoms, 192 k-points): 12 min on 16 vCPUs (Intel Xeon).", "pydefect, finite-size charge corrections, 6 runs: 3 to 5 s each on 4 vCPUs (AMD EPYC), summing to 25 s."]}}